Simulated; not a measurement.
{"formula": "Sr2CaAs2", "space_group": "Ibam", "property": "phonon spectrum", "method": {"name": "harmonic phonons by finite displacements in r²SCAN+rVV10", "program": "The DFT code for the forces and phonopy 4.13 for the interpolation, with our own scripts for the force constants and sums", "known_error": "In our tests of r²SCAN on insulators without moments, the highest optical frequency at Γ, without any longitudinal shift, was typically 1.3% from the measured one (91 crystals) and the entropy at 298 K 1.2% (62), with nine in ten within about 6 and 4%, but one soft polar mode was 30% too low."}, "notes": ["The force constants are from frozen waves at 5 distinct wavevectors, on a superlattice that is at least 13 Å across.", "The LO–TO splitting is from Born charges and ε∞ found by perturbation theory with r²SCAN.", "The sums over the modes are given whether or not the crystal survives to each temperature, and leave out anharmonicity and thermal expansion.", "An instability between the calculated wavevectors could be missed, as could a weak one to a uniform strain.", "The Debye temperature is that of a Debye spectrum with the same mean frequency, and can lie far from the usual one, which rests on the sound waves.", "The dispersion's lines are in the reciprocal axes of the conventional cell, and run from Γ up to the wave that doubles the primitive cell. A point with * is interpolated, which is least sure for the lowest branches, and can make a real mode imaginary. At ζ = 0 the longitudinal modes have their shift for that direction.", "Wavevectors q are in the reciprocal axes of the conventional cell. After ≡ comes the shortest equivalent one.", "The remaining notes are on the crystal's structure and ground state.", "The gap in r²SCAN+rVV10 is typically 20 to 30% too narrow, by our tests."], "caution": "The crystal's structure or ground state is in some doubt; see the notes after the results.", "values": {"has_imaginary_modes": false, "highest_frequency_cm-1": 286, "optical_frequencies_at_gamma_cm-1": [53, 56, 70, 93, 95, 100, 100, 102, 106, 106, 112, 117, 122, 129, 130, 141, 152, 153, 153, 154, 158, 173, 191, 203, 205, 239, 283], "frequencies_at_zone_boundary_cm-1": {"q = (0, 0, 1) ≡ (0, 1, 0)": [33, 44, 48, 57, 63, 68, 77, 87, 88, 93, 95, 95, 103, 105, 122, 124, 134, 137, 143, 145, 156, 156, 156, 157, 188, 192, 205, 217, 248, 286], "q = (1/2, 1/2, 0)": [34, 42, 49, 54, 55, 70, 72, 75, 84, 96, 98, 99, 110, 111, 111, 116, 130, 145, 150, 152, 153, 156, 161, 165, 192, 194, 201, 206, 256, 284], "q = (0, 1/2, 1/2)": [54, 54, 65, 65, 72, 72, 84, 84, 93, 93, 103, 103, 109, 109, 119, 119, 132, 132, 143, 143, 155, 155, 168, 168, 182, 182, 229, 229, 248, 248], "q = (1/2, 0, 1/2)": [55, 55, 61, 61, 69, 69, 76, 76, 86, 86, 93, 93, 103, 103, 117, 117, 145, 145, 153, 153, 154, 154, 176, 176, 182, 182, 231, 231, 244, 244]}, "dispersion_cm-1": {"(ζ, 0, 0)": {"ζ = 0": [0, 0, 0, 53, 56, 70, 93, 95, 100, 100, 102, 106, 106, 112, 117, 123, 129, 130, 152, 153, 153, 154, 158, 173, 173, 191, 203, 205, 262, 283], "ζ = 1/2*": [33, 40, 48, 49, 52, 67, 75, 79, 82, 84, 99, 99, 109, 113, 119, 127, 130, 141, 148, 155, 156, 157, 160, 160, 192, 193, 202, 206, 256, 284], "ζ = 1": [33, 44, 48, 57, 63, 68, 77, 87, 88, 93, 95, 95, 103, 105, 122, 124, 134, 137, 143, 145, 156, 156, 156, 157, 188, 192, 205, 217, 248, 286]}, "(0, ζ, 0)": {"ζ = 0": [0, 0, 0, 53, 56, 70, 93, 95, 100, 100, 102, 106, 106, 112, 117, 123, 129, 130, 141, 152, 153, 154, 158, 173, 176, 191, 205, 226, 239, 283], "ζ = 1/2*": [28, 30, 45, 60, 64, 67, 75, 91, 94, 95, 98, 101, 103, 105, 119, 124, 132, 134, 143, 150, 151, 157, 158, 163, 183, 191, 205, 223, 244, 285], "ζ = 1": [33, 44, 48, 57, 63, 68, 77, 87, 88, 93, 95, 95, 103, 105, 122, 124, 134, 137, 143, 145, 156, 156, 156, 157, 188, 192, 205, 217, 248, 286]}, "(0, 0, ζ)": {"ζ = 0": [0, 0, 0, 53, 70, 93, 95, 100, 100, 102, 106, 106, 106, 112, 117, 123, 129, 130, 141, 152, 153, 153, 154, 158, 173, 203, 205, 218, 239, 283], "ζ = 1/2*": [50, 50, 65, 65, 66, 74, 83, 84, 87, 97, 100, 104, 110, 112, 121, 126, 131, 133, 143, 147, 150, 152, 165, 172, 182, 182, 228, 230, 244, 250], "ζ = 1": [33, 44, 48, 57, 63, 68, 77, 87, 88, 93, 95, 95, 103, 105, 122, 124, 134, 137, 143, 145, 156, 156, 156, 157, 188, 192, 205, 217, 248, 286]}}, "density_of_states": {"bin_width_cm-1": 20, "percent_of_modes": [0, 2, 9, 13, 13, 13, 8, 15, 7, 6, 4, 4, 3, 2, 1]}, "mean_frequency_cm-1": 129, "mean_frequency_by_element_cm-1": {"Sr": 100, "Ca": 190, "As": 126}, "debye_temperature_of_the_mean_frequency_K": 247, "widest_gap_cm-1": 0, "zero_point_energy_meV_per_atom": 23.9, "vibrational_free_energy_meV_per_atom": {"50 K": 23, "100 K": 17, "200 K": -8, "298 K": -44, "600 K": -200, "1000 K": -466}, "vibrational_entropy_J_per_K_mol_atoms": {"50 K": 5.9, "100 K": 16.2, "200 K": 30.8, "298 K": 40.2, "600 K": 57.3, "1000 K": 69.9}, "isochoric_heat_capacity_J_per_K_mol_atoms": {"50 K": 10.5, "100 K": 18.6, "200 K": 23.0, "298 K": 24.0, "600 K": 24.7, "1000 K": 24.9}, "isochoric_specific_heat_at_298_K_J_per_g_K": 0.329, "mean_on_site_force_constant_N_per_m": {"Sr": 60, "Ca": 95, "As": 81}, "rms_displacement_along_one_axis_at_298_K_Å": {"Sr": 0.123, "Ca": 0.115, "As": 0.11}, "rms_displacement_along_one_axis_at_0_K_Å": {"Sr": 0.048, "Ca": 0.053, "As": 0.047}, "rms_displacement_by_axis_at_298_K_Å": {"Sr": {"a": 0.116, "b": 0.106, "c": 0.145}, "Ca": {"a": 0.103, "b": 0.142, "c": 0.095}, "As": {"a": 0.109, "b": 0.102, "c": 0.119}}}, "structure": {"cell": {"a": 7.843, "b": 12.168, "c": 6.66}, "sites": [["Sr", "8j", 0.1412, 0.3538, 0], ["Ca", "4a", 0, 0, 0.25], ["As", "8j", 0.2485, 0.1109, 0]], "relaxed_in": "r²SCAN+rVV10", "starting_structure": "a calculated one from the Alexandria database"}, "ground_state": {"method": "r²SCAN+rVV10", "program": "dft", "energy_above_hull_meV_per_atom": 56, "magnetic_order": "none"}, "notes_on_the_results": {"notes": ["The optical frequencies at Γ are without the shift of the longitudinal modes, which takes none above the highest.", "The zone's boundary is listed only where a wave doubles the cell. The softest mode there has 96% of its kinetic energy on Sr, and moves the atoms mostly along c. Sr moves furthest.", "The spectrum has no gap wider than 6 cm⁻¹.", "The remaining notes are on the crystal's structure and ground state.", "Learned potentials relaxed some other structures of this formula and put them higher, and DFT didn't calculate them, so one may still be lower."]}, "run_times": {"this_property": ["r²SCAN+rVV10 single point (10 atoms, 128 k-points): 22 s on 4 vCPUs (AMD EPYC).", "r²SCAN+rVV10 single point, 41 runs: from 11 s (10 atoms, 128 k-points) to 43 s (20 atoms, 64 k-points) on 16 vCPUs (AMD EPYC), summing to 18 min.", "r²SCAN DFPT permittivity and Born charges with their ground state (10 atoms, 48 k-points, further k-points of its own for the field's response): 40 s on 16 vCPUs (AMD EPYC).", "phonopy, phonon spectrum and thermal properties from given force constants (10 atoms): 3 s on 4 vCPUs (AMD EPYC).", "phonopy, phonon density of states from given force constants (10 atoms): 3 s on 4 vCPUs (AMD EPYC).", "phonopy, phonon dispersion from given force constants (10 atoms): 2 s on 4 vCPUs (AMD EPYC).", "Together these used 5.0 vCPU-hours."]}}